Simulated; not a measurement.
{"formula": "C12H33F12N6NaO12Si2", "space_group": "P-1", "property": "refractive index and optical absorption", "method": {"name": "r²SCAN+rVV10 by independent particles, moved to HSE06's gap, without excitons, local fields, phonons or spin–orbit coupling", "program": "dft", "known_error": "In our tests on 54 crystals with direct gaps over 1.2 eV, it missed the refractive index measured below the gap by 3% on average, while Abbe numbers were about a quarter too high, and absorption near the edge was often only half the measured."}, "notes": ["Local fields would lower the index and the absorption most for light polarised perpendicular to its layers. In our tests on four layered semiconductors, that index less the one within the layers was 0.2 to 0.6 too high, so a large birefringence may be half the real one, and a small one many times too small or of the wrong sign.", "The onsets share the error of HSE06's gap. In our tests on 19 crystals other than halides to which it gave over 6 eV, HSE06 missed the measured gap, mostly an edge of absorption, by 0.65 eV on average, and was usually too narrow.", "Coordinates of k are in the reciprocal axes of the conventional cell.", "The remaining notes are on the crystal's structure and ground state.", "The gap in r²SCAN+rVV10 is typically 20 to 30% too narrow, by our tests."], "values": {"refractive_index_at_long_wavelengths": 1.52, "electronic_permittivity": 2.31, "refractive_index_at_589_nm": 1.53, "refractive_index_at_589_nm_by_polarisation": {"at 42° from a": 1.49, "at 36° from c": 1.55, "at 37° from b": 1.56}, "birefringence_at_long_wavelengths": 0.068, "birefringence_at_589_nm": 0.071, "abbe_number": 76, "onset_of_direct_absorption_at_1_per_μm_eV": 7.15, "onset_above_band_gap_eV": 0.91, "onset_of_direct_absorption_at_10_per_μm_eV": 7.79, "direct_absorption_at_589_nm_per_μm": 0, "efficiency_of_an_ideal_solar_cell_0.5_μm_thick_by_direct_absorption_percent": 0.0}, "structure": {"cell": {"a": 5.467, "b": 10.868, "c": 11.7, "alpha": 107.8, "beta": 102.54, "gamma": 92.97}, "sites": [["Na", "1a", 0, 0, 0], ["Si", "2i", 0.3724, 0.9743, 0.7525], ["C", "2i", 0.0585, 0.7677, 0.2903], ["C", "2i", 0.044, 0.6761, 0.9622], ["C", "2i", 0.1464, 0.3999, 0.404], ["C", "2i", 0.1649, 0.2838, 0.6733], ["C", "2i", 0.2997, 0.5082, 0.3831], ["C", "2i", 0.32, 0.6595, 0.9729], ["O", "2i", 0.0388, 0.23, 0.0666], ["O", "2i", 0.0954, 0.4077, 0.0163], ["O", "2i", 0.2146, 0.2289, 0.575], ["O", "2i", 0.306, 0.6208, 0.4538], ["O", "2i", 0.2918, 0.39, 0.7572], ["O", "2i", 0.4047, 0.4731, 0.2935], ["N", "2i", 0.2213, 0.2708, 0.3472], ["N", "2i", 0.2393, 0.8541, 0.403], ["N", "2i", 0.4527, 0.7676, 0.9498], ["H", "1c", 0, 0.5, 0], ["H", "2i", 0.0081, 0.1769, 0.7713], ["H", "2i", 0.0549, 0.6022, 0.6345], ["H", "2i", 0.1518, 0.6881, 0.2436], ["H", "2i", 0.1276, 0.1995, 0.3681], ["H", "2i", 0.1444, 0.8942, 0.4698], ["H", "2i", 0.1745, 0.4154, 0.5023], ["H", "2i", 0.1859, 0.2474, 0.2529], ["H", "2i", 0.3332, 0.9278, 0.3848], ["H", "2i", 0.3368, 0.5673, 0.9059], ["H", "2i", 0.365, 0.7993, 0.4372], ["H", "2i", 0.3601, 0.2445, 0.0502], ["H", "2i", 0.4111, 0.272, 0.3812], ["H", "2i", 0.3707, 0.7773, 0.8652], ["H", "2i", 0.4094, 0.6579, 0.0652], ["H", "2i", 0.4316, 0.4352, 0.7266], ["H", "2i", 0.4528, 0.8543, 0.0167], ["F", "2i", 0.1142, 0.9684, 0.6416], ["F", "2i", 0.2, 0.0085, 0.8598], ["F", "2i", 0.3028, 0.8113, 0.7265], ["F", "2i", 0.3709, 0.025, 0.1331], ["F", "2i", 0.4557, 0.1339, 0.7824], ["F", "2i", 0.4534, 0.0615, 0.354]], "relaxed_in": "r²SCAN+rVV10", "starting_structure": "a measured one from the Crystallography Open Database"}, "ground_state": {"method": "r²SCAN+rVV10", "program": "dft", "energy_above_hull_meV_per_atom": 88, "magnetic_order": "none"}, "notes_on_the_results": {"notes": ["Every transition is moved up by 1.34 eV, which makes the least direct gap 6.24 eV, as in HSE06. That is also its band gap.", "The transition across r²SCAN+rVV10's least direct gap, at the zone-boundary point k = (0, 0.5, 0), is forbidden or nearly so: its Kane energy 2|p|²/m is under 0.01 eV. The first transition at that point whose mean Kane energy is 1 eV or more lies 1.70 eV higher.", "Direct absorption that is under 1 per μm, but can still matter in a thick piece, begins at the least direct gap of 6.24 eV.", "Some polarisation reaches 1 per μm at 6.78 eV, and at 7.35 eV all of them do, a spread of 0.57 eV. The first polarisation lies at 50° from b and the last at 57° from c, 26° apart. In between, the strongest absorption falls back to 0.48 per μm, at 6.88 eV.", "Up to 13 eV, the mean ε₂, smoothed by 0.1 eV, has peaks of 2.1 at 8.5 eV and 1.5 at 10.3 eV."]}, "run_times": {"this_property": ["HSE06 single point with band energies (78 atoms, 12 k-points, bands at 4 k-points): 38 s on 32 vCPUs (AMD EPYC).", "r²SCAN+rVV10 single point with independent-particle optics (78 atoms, 36 k-points, 18-point k-mesh for the optics, 311 bands, k·p interpolation between the k-points): 62 s on 16 vCPUs (AMD EPYC).", "r²SCAN+rVV10 single point with independent-particle optics (78 atoms, 36 k-points, 1 k-point for the optics, 118 empty bands): 59 s on 16 vCPUs (AMD EPYC).", "Together these used 53 vCPU-minutes."]}}